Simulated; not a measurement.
{"formula": "Sc2S3", "space_group": "R-3", "property": "relaxed structure and formation energy", "method": {"name": "r²SCAN", "program": "dft", "known_error": "On compounds other than oxides and halides in our tests, it missed measured formation enthalpies by 0.06 eV per atom and volumes by 1.6% on average. Its competing phases and elements may have used one too. Put on one zero, their energies agreed within 0.13 meV per atom in nine of ten, but about one magnetic run in fifty ended in another state."}, "notes": ["A learned potential took the relaxation's first steps, and DFT finished it. No distortion of lower symmetry was looked for, except any that an order of spins or orbitals brings, so the crystal may be unstable against one.", "The hull is built from a list of measured and predicted phases of these elements, in the same method. Most of those were relaxed by a learned potential and then loosely by DFT, which in a few left the potential's cell as it was.", "In our tests the cohesive energies of 22 transition metals missed by 0.4 eV per atom on average, and a compound carries its elements' errors in proportion.", "A label such as Sc1 counts that element's sites, in the structure's order.", "The formation energy is relative to hcp Sc (ferromagnetic in r²SCAN, unlike the real metal; the moments lower that metal by about 40 meV per Sc atom) and orthorhombic S₈.", "The gap in r²SCAN is typically 20 to 30% too narrow, by our tests."], "structure": {"cell": {"a": 6.425, "c": 18.255}, "sites": [["Sc", "3a", 0, 0, 0], ["Sc", "3b", 0, 0, 0.5], ["Sc", "6c", 0, 0, 0.1816], ["S", "18f", 0.0121, 0.3202, 0.0884]], "relaxed_in": "r²SCAN", "before_relaxation": {"source": "a calculated one from the Alexandria database", "space_group": "R-3", "cell": {"a": 6.434, "c": 18.343}, "sites": [["Sc", "3a", 0, 0, 0], ["Sc", "3b", 0, 0, 0.5], ["Sc", "6c", 0, 0, 0.1811], ["S", "18f", 0.012, 0.3204, 0.0883]]}}, "values": {"formation_energy_eV_per_atom": -2.175, "energy_above_hull_meV_per_atom": 22, "cohesive_energy_eV_per_atom": 5.56, "band_gap_eV": 1.79, "gap_is_direct": false, "least_direct_gap_eV": 2.11, "density_g_per_cm3": 2.84, "volume_Å3_per_atom": 21.75, "magnetic_order": "none", "dimensions_of_bonding": 3, "is_polar": false, "nearest_neighbours_Å": {"Sc–S": 2.54}, "neighbours": {"Sc1": "6 S at 2.59 Å [ScS₆ octahedron, angles 85 to 95°]", "Sc2": "6 S at 2.58 Å [ScS₆ octahedron]", "Sc3": "6 S (3 at 2.54 and 3 at 2.64 Å) [ScS₆ octahedron, angles 83 to 101°]", "S": "4 Sc at 2.54 to 2.64 Å"}, "shortest_distances_of_other_pairs_Å": {"Sc–Sc": 3.32}, "lowest_mixture_of_other_formulas": [{"formula": "Sc5S7", "space_group": "C2/m", "share_of_atoms": 0.96, "formation_energy_eV_per_atom": -2.158, "structure_is_by_analogy": true}, {"formula": "S", "share_of_atoms": 0.04}], "energy_above_that_mixture_meV_per_atom": -103}, "measured": ["Measured on Sc2S3 (Fddd): band gap 2.8 eV.", "Measured on Sc2S3 (Fddd): band gap 2.53 eV (powder, diffuse reflection spectroscopy).", "Measured on Sc2S3 (Fddd): cohesive energy 5.71 eV per atom (heats of formation).", "Measured on Sc2S3 (Fddd): density 2.897 g/cm³ (directly measured density).", "Measured on Sc2S3 (orthorhombic, Fddd): density 2.91 g/cm³ (298 K).", "Measured on Sc2S3 (Fddd): formation enthalpy -1171.5 kJ/mol (298 K).", "Measured on Sc2S3 (Fddd): formation enthalpy -1171.5 kJ/mol, or -2.4284 eV/atom (298 K).", "Measured on Sc2S3 (Fddd): optical gap 2.53 eV (at an unstated temperature, by diffuse reflectance, on a powder)."], "notes_on_the_results": {"notes": ["Through its 6 S, Sc1 shares faces with 2 Sc, and corners with 12 Sc (Sc–S–Sc 129 to 136°). Through its 6 S, Sc2 shares edges with 6 Sc, and corners with 6 Sc (Sc–S–Sc 136°). Through its 6 S, Sc3 shares a face with 1 Sc, edges with 6 Sc, and corners with 3 Sc (Sc–S–Sc 129°).", "The crystal lies 22 meV per atom above another structure of this formula, one from the Materials Project in space group Fddd. That structure has a formation energy of −2.197 eV per atom and 21.4 Å³ per atom, and is listed with 20 atoms in its primitive cell. On its own mesh of k-points, that structure's gap is 1.4 eV in r²SCAN. The Materials Project or the COD lists a sample in that space group.", "No moments survive from a start with parallel spins.", "The band gap is indirect, from Γ to the zone-boundary point k = (0, 0.5, 1). The least direct gap lies at Γ. Here k is in the reciprocal axes of the conventional cell."]}, "run_times": {"relaxation_and_ground_state": ["The learned potential PET-MAD, first guess at the structure, which DFT may not use (10 atoms): 19 s on 4 vCPUs (AMD EPYC).", "r²SCAN single point, 2 runs (10 atoms): 8 s (50 k-points, spin-polarised) and 13 s (200 k-points) on 4 vCPUs (AMD EPYC).", "r²SCAN relaxation (10 atoms, 50 k-points, 3 steps): 10 s on 4 vCPUs (AMD EPYC).", "r²SCAN single point with band energies, 3 runs (10 atoms, 50 k-points): from 11 s (bands at 26 k-points) to 13 s (bands at 68 k-points) on 4 vCPUs (AMD EPYC), summing to 35 s.", "Together these used 5.7 vCPU-minutes."]}}